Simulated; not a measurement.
{"formula": "AgAu2F12", "space_group": "P-1", "property": "relaxed structure and formation energy", "method": {"name": "r²SCAN+rVV10", "program": "our DFT code", "known_error": "On layered crystals in our tests, it missed measured formation enthalpies by 0.08 eV per atom and volumes by 1.9% on average; but in 131 F-rich crystals, r²SCAN+rVV10, mostly without a U, made every volume smaller than the measured one, by 6% on average. Its competing phases and elements may have used any of our builds. Put on one zero, their energies agreed within 0.13 meV per atom in nine of ten, but about one magnetic run in fifty ended in another state."}, "notes": ["DFT took every step of the relaxation. No distortion of lower symmetry was looked for, except any that an order of spins or orbitals brings, so the crystal may be unstable against one.", "The values with spin–orbit coupling rest on a further run, with no atom moved and the spins started along c. All the others leave it out. In our tests on six compounds, our DFT code and VASP differed by 0.01 eV per atom on average in the coupling's effect on the formation energy.", "The hull is built from a list of measured and predicted phases of these elements, in the same method. Most of those were relaxed by a learned potential and then loosely by DFT, which in a few left the potential's cell as it was.", "In our tests the cohesive energies of 22 transition metals missed by 0.4 eV per atom on average, and a compound carries its elements' errors in proportion.", "A label such as F1 counts that element's sites, in the structure's order.", "The formation energy is relative to fcc Ag, fcc Au and F₂ molecules.", "Our list of phases has no other structure of this formula, so none was compared.", "Its gap is called direct or indirect in the zone of the magnetic cell, which is twice as large as the crystal's primitive cell and folds its bands.", "Without a U, the gap in r²SCAN+rVV10 of a compound with moments on an open d shell can be several times too narrow.", "r²SCAN+rVV10 can choose the wrong magnetic order, or give one to a crystal that really has none."], "caution": "Some of these results are doubtful; see the notes after them.", "values": {"formation_energy_eV_per_atom": -1.1, "energy_above_hull_meV_per_atom": 0, "cohesive_energy_eV_per_atom": 2.53, "band_gap_eV": 0.71, "gap_is_direct": true, "least_direct_gap_eV": 0.71, "density_g_per_cm3": 5.97, "volume_Å3_per_atom": 13.53, "magnetic_order": "antiferromagnetic", "kind_of_order_is_decided_in_this_method": false, "net_moment_μB_per_formula_unit": 0.0, "formation_energy_with_spin_orbit_eV_per_atom": -1.135, "band_gap_with_spin_orbit_eV": 0.7, "dimensions_of_bonding": 2, "is_polar": false, "nearest_neighbours_Å": {"Au–F": 1.87, "Ag–F": 2.1}, "neighbours": {"Ag": "6 F (2 at 2.10, 2 at 2.15 and 2 at 2.36 Å) [AgF₆ octahedron, uneven bonds, angles 80 to 100°]", "Au": "6 F at 1.87 to 1.97 Å [AuF₆ octahedron]", "F1, F2 and F4": "1 Au at 1.87 to 1.90 Å", "F3 and F5": "1 Au at 1.96 to 1.97 Å and 1 Ag at 2.10 to 2.15 Å (Au–F–Ag 125 to 131°)", "F6": "1 Au at 1.93 Å and 1 Ag at 2.36 Å (Au–F–Ag 137°)"}, "shortest_distances_of_other_pairs_Å": {"Ag–Au": 3.64}, "lowest_mixture_of_other_formulas": [{"formula": "AgAuF7", "space_group": "Pnma", "share_of_atoms": 0.6, "formation_energy_eV_per_atom": -1.154, "structure_is_from": "the Materials Project"}, {"formula": "AuF5", "space_group": "P2_1/c", "share_of_atoms": 0.4, "formation_energy_eV_per_atom": -0.967, "structure_is_by_analogy": true}], "energy_above_that_mixture_meV_per_atom": -21}, "structure": {"cell": {"a": 5.028, "b": 5.385, "c": 8.363, "alpha": 75.94, "beta": 90.12, "gamma": 68.28}, "sites": [["Ag", "1a", 0, 0, 0], ["Au", "2i", 0.2489, 0.5201, 0.742], ["F", "2i", 0.1484, 0.2532, 0.2817], ["F", "2i", 0.1872, 0.2826, 0.6279], ["F", "2i", 0.2078, 0.2806, 0.9515], ["F", "2i", 0.2981, 0.7523, 0.5477], ["F", "2i", 0.317, 0.755, 0.8698], ["F", "2i", 0.3465, 0.7084, 0.2247]], "relaxed_in": "r²SCAN+rVV10", "before_relaxation": {"source": "a guess, made by putting other elements into another crystal's structure, and relaxing or resizing it with learned potentials", "space_group": "P-1", "cell": {"a": 5.153, "b": 5.61, "c": 8.75, "alpha": 75.73, "beta": 89.78, "gamma": 65.44}, "sites": [["Ag", "1a", 0, 0, 0], ["Au", "2i", 0.2564, 0.5033, 0.7535], ["F", "2i", 0.1434, 0.2733, 0.2717], ["F", "2i", 0.2064, 0.2753, 0.6417], ["F", "2i", 0.2212, 0.266, 0.9506], ["F", "2i", 0.2975, 0.7326, 0.5676], ["F", "2i", 0.3097, 0.7318, 0.8757], ["F", "2i", 0.3321, 0.7219, 0.2157]]}}, "notes_on_the_results": {"notes": ["The lowest orders that were compared lie within 1 meV per magnetic atom of each other, so in this method the crystal would order only below about 10 K, if at all, unless other pairs of spins couple more strongly.", "Through its 6 F, Ag shares corners with 6 Au. Through its 6 F, Au shares corners with 3 Ag.", "The strongest bonds, judged by their lengths, form layers, and the shortest contact between those is F–F at 2.77 Å.", "Started from a learned potential's guess instead, DFT relaxes the crystal into another form, which isn't clearly lower.", "The AuF₅ in the mixture lies 11 meV per atom below a measured form, which is in space group Pnma (COD 1510145).", "The magnetic order is undecided, since the lowest states are too close to rank with confidence.", "The gap depends on the order: in r²SCAN+rVV10 and on the same k-points, another state, with a net moment of 1.0 μB per formula unit, has a gap that is 0.06 eV narrower."]}, "run_times": {"relaxation_and_ground_state": ["The learned potential PET-MAD, first guess at the structure, which DFT may not use (15 atoms): 20 s on 4 vCPUs (AMD EPYC).", "Our DFT code, r²SCAN+rVV10 single point, 31 runs: from 6 s (15 atoms, 75 k-points, light settings) to 26 s (15 atoms, 240 k-points, spin-polarised) on 16 vCPUs (AMD EPYC), summing to 6.0 min.", "Our DFT code, r²SCAN+rVV10 relaxation, 9 runs (spin-polarised): from 15 s (15 atoms, 48 k-points, 6 steps) to 33 s (15 atoms, 90 k-points, 10 steps) on 16 vCPUs (AMD EPYC), summing to 3.6 min.", "Our DFT code, r²SCAN+rVV10 single point with band energies, 3 runs (30 atoms, spin-polarised): from 23 s (40 k-points, bands at 15 k-points) to 89 s (112 k-points, bands at 185 k-points) on 16 vCPUs (AMD EPYC), summing to 2.8 min.", "Our DFT code, r²SCAN+rVV10+SOC single point with band energies (30 atoms, 40 k-points, bands at 15 k-points): 6.4 min on 16 vCPUs (AMD EPYC).", "Together these used 5.0 vCPU-hours."]}}